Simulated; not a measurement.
{"formula": "Sc2CoCuC", "space_group": "P4/mmm", "property": "relaxed structure and formation energy", "method": {"name": "r²SCAN", "program": "dft", "known_error": "On magnetic metals in our tests, it missed measured formation enthalpies by 0.08 eV per atom and volumes by 2% on average. Its competing phases and elements may have used any of our builds. Put on one zero, their energies agreed within 0.13 meV per atom in nine of ten, but about one magnetic run in fifty ended in another state."}, "notes": ["A learned potential took the relaxation's first steps, and DFT finished it. No distortion of lower symmetry was looked for, except any that an order of spins or orbitals brings, so the crystal may be unstable against one.", "The hull is built from a list of measured and predicted phases of these elements, in the same method. Most of those were relaxed by a learned potential and then loosely by DFT, which in a few left the potential's cell as it was.", "In our tests the cohesive energies of 22 transition metals missed by 0.4 eV per atom on average, and a compound carries its elements' errors in proportion.", "The states at the Fermi level are averaged over about 0.1 eV.", "Our list of phases has no other structure of this formula, so none was compared.", "r²SCAN puts the magnetic metals Cr, Fe and Co too low in energy beside many of their compounds, so one that has been made can seem unstable, most of all where that element is among its competing phases. In our tests, the formation energies of CoSb, Co₂P, Zr₂Co, HfCo₂, FeGe, FeSi and Cr₃Si lay about 0.1 to 0.2 eV per atom above measured ones, but those of Pt's alloys with Cr or Fe (CrPt₃, FePt, FePt₃ and Fe₃Pt) lay about as far below."], "caution": "Some of these results are doubtful; see the notes after them.", "values": {"formation_energy_eV_per_atom": -0.371, "energy_above_hull_meV_per_atom": 55, "cohesive_energy_eV_per_atom": 5.23, "band_gap_eV": 0.0, "states_at_fermi_level_per_eV_per_atom": 0.3, "unenhanced_sommerfeld_coefficient_mJ_per_K2_per_mol_of_atoms": 0.71, "density_g_per_cm3": 5.09, "volume_Å3_per_atom": 14.64, "magnetic_order": "antiferromagnetic", "kind_of_order_is_decided_in_this_method": true, "net_moment_μB_per_formula_unit": 0.0, "dimensions_of_bonding": 3, "is_polar": false, "nearest_neighbours_Å": {"Co–C": 1.78, "Sc–C": 2.27, "Sc–Cu": 2.88}, "neighbours": {"Sc": "2 C at 2.27 Å (180° apart), 4 Co at 2.88 Å, 4 Cu at 2.88 Å and 6 Sc (4 at 3.21 and 2 at 3.55 Å)", "Co": "2 C at 1.78 Å (180° apart), 8 Sc at 2.88 Å and 4 Cu at 3.21 Å", "Cu": "8 Sc at 2.88 Å and 4 Co at 3.21 Å", "C": "2 Co at 1.78 Å (180° apart) and 4 Sc at 2.27 Å [CCo₂Sc₄ octahedron]"}, "shortest_distances_of_other_pairs_Å": {"Co–Co": 3.55, "Cu–Cu": 3.55}, "lowest_mixture_of_other_formulas": [{"formula": "Sc4C3", "space_group": "I-43d", "share_of_atoms": 0.452, "formation_energy_eV_per_atom": -0.641, "structure_is_from": "the Materials Project"}, {"formula": "Sc2Co3Cu4", "space_group": "Fmmm", "share_of_atoms": 0.406, "formation_energy_eV_per_atom": -0.224, "structure_is_by_analogy": true}, {"formula": "ScCo2", "space_group": "Fd-3m", "share_of_atoms": 0.097, "formation_energy_eV_per_atom": -0.275, "structure_is_from": "the Materials Project"}, {"formula": "Sc3Cu3C", "space_group": "Fd-3m", "share_of_atoms": 0.045, "formation_energy_eV_per_atom": -0.416, "structure_is_by_analogy": true}], "energy_above_that_mixture_meV_per_atom": 55}, "structure": {"cell": {"a": 4.539, "c": 3.552}, "sites": [["Sc", "2e", 0, 0.5, 0.5], ["Co", "1a", 0, 0, 0], ["Cu", "1c", 0.5, 0.5, 0], ["C", "1b", 0, 0, 0.5]], "relaxed_in": "r²SCAN", "before_relaxation": {"source": "a calculated one from the Open Quantum Materials Database", "space_group": "P4/mmm", "cell": {"a": 4.542, "c": 3.574}, "sites": [["Sc", "2e", 0, 0.5, 0.5], ["Co", "1a", 0, 0, 0], ["Cu", "1c", 0.5, 0.5, 0], ["C", "1b", 0, 0, 0.5]]}}, "notes_on_the_results": {"notes": ["The formation energy is relative to hcp Sc (ferromagnetic in r²SCAN, unlike the real metal; the moments lower that metal by about 40 meV per Sc atom), ferromagnetic fcc Co (lower in r²SCAN than its usual form), fcc Cu and graphite.", "DFT often gives a metal weak moments that the real one lacks, so this one's may not be real."]}, "run_times": {"relaxation_and_ground_state": ["The learned potential PET-OMat, first guess at the structure, which DFT may not use (5 atoms): 7 s on 4 vCPUs (AMD EPYC).", "r²SCAN single point, 11 runs: from 5 s (5 atoms, 432 k-points, light settings) to 23 s (10 atoms, 216 k-points, spin-polarised, light settings) on 4 vCPUs (AMD EPYC), summing to 2.6 min.", "r²SCAN single point (10 atoms, 648 k-points, spin-polarised): 13 s on 16 vCPUs (AMD EPYC).", "r²SCAN relaxation, 2 runs (5 atoms, 504 k-points): 13 s (4 steps) and 13 s (5 steps) on 4 vCPUs (AMD EPYC).", "r²SCAN relaxation (10 atoms, 256 k-points, spin-polarised, 5 steps): 13 s on 16 vCPUs (AMD EPYC).", "r²SCAN single point with band energies (10 atoms, 648 k-points, bands at 157 k-points, spin-polarised): 14 s on 16 vCPUs (AMD EPYC).", "Together these used 23 vCPU-minutes."]}}